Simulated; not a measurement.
{"formula": "BeICl", "space_group": "C2/m", "property": "band gap", "method": {"name": "HSE06, without phonons or spin–orbit coupling, but for the values that name the coupling", "program": "dft"}, "notes": ["HSE06's band edges were sought on its k-mesh, at points where the ground state's bands lie at or near their edges, and where its own levels pointed to a narrower gap. So a place that symmetry doesn't fix is usually taken from those bands, and is only rough.", "The change that spin–orbit coupling makes to the gap is from HSE06 made self-consistent with it.", "Coordinates of k are in the reciprocal axes of the conventional cell."], "structure": {"cell": {"a": 12.63, "b": 5.668, "c": 5.299, "beta": 114.78}, "sites": [["Be", "4g", 0, 0.2302, 0], ["I", "4i", 0.3726, 0, 0.6492], ["Cl", "4i", 0.0897, 0, 0.8705]], "relaxed_in": "r²SCAN+rVV10", "starting_structure": "a calculated one from the Open Quantum Materials Database"}, "values": {"band_gap_eV": 5.78, "gap_type": "indirect", "valence_top_at": "near k = (0.5, 0, −0.5)", "conduction_bottom_at": "near k = (0.94, 0.26, 0.02)", "least_direct_gap_eV": 6.07, "least_direct_gap_at": "Γ", "band_gap_with_spin_orbit_eV": 5.72, "least_direct_gap_with_spin_orbit_eV": 5.84}, "ground_state": {"method": "r²SCAN+rVV10", "program": "dft", "energy_above_hull_meV_per_atom": 30, "band_gap_eV": 5.18, "band_gap_with_spin_orbit_eV": 5.14, "magnetic_order": "none"}, "notes_on_the_results": {"on_the_method": {"known_error": "In our tests on ten ionic halides to which it gave 4 to 6 eV, HSE06 was 1.1 to 2.6 eV narrower than the measured band gap."}}, "run_times": {"this_property": ["HSE06 single point with band energies, 2 runs (6 atoms): 10 s (30 k-points, bands at 3 k-points) and 19 s (32 k-points, bands at 8 k-points) on 16 vCPUs (Intel Xeon).", "HSE06+SOC single point with band energies (6 atoms, 30 k-points, bands at 3 k-points): 52 s on 16 vCPUs (Intel Xeon).", "Together these used 22 vCPU-minutes."]}}